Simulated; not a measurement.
{"formula": "LaBN2", "space_group": "P-1", "property": "band gap", "method": {"name": "HSE06, without phonons or spin–orbit coupling, but for the values that name the coupling", "program": "dft", "known_error": "In our tests on 150 semiconductors to which it gave 1 to 4 eV, HSE06 missed the measured gap by 0.3 eV on average, and was up to about 1 eV too narrow in ionic ones."}, "notes": ["HSE06's band edges were sought on its k-mesh, at points where the ground state's bands lie at or near their edges, and where its own levels pointed to a narrower gap. So a place that symmetry doesn't fix is usually taken from those bands, and is only rough.", "Coordinates of k are in the reciprocal axes of the conventional cell."], "structure": {"cell": {"a": 6.613, "b": 6.929, "c": 7.817, "alpha": 105.96, "beta": 90.6, "gamma": 115.9}, "sites": [["La", "2i", 0.0332, 0.2826, 0.0782], ["La", "2i", 0.0394, 0.2852, 0.5627], ["La", "2i", 0.4437, 0.1631, 0.7979], ["B", "2i", 0.2342, 0.0809, 0.2743], ["B", "2i", 0.3984, 0.7095, 0.8269], ["B", "2i", 0.3987, 0.7216, 0.5144], ["N", "2i", 0.0124, 0.0169, 0.7516], ["N", "2i", 0.2625, 0.5909, 0.3402], ["N", "2i", 0.2665, 0.5547, 0.9211], ["N", "2i", 0.2723, 0.715, 0.671], ["N", "2i", 0.3535, 0.14, 0.4558], ["N", "2i", 0.356, 0.1315, 0.1217]], "relaxed_in": "r²SCAN", "starting_structure": "a measured one from the Crystallography Open Database"}, "values": {"band_gap_eV": 3.25, "gap_type": "indirect", "valence_top_at": "near k = (−0.42, 0.11, 0.41)", "conduction_bottom_at": "zone-boundary point k = (0.5, −0.5, 0.5)", "least_direct_gap_eV": 3.41, "least_direct_gap_at": "Γ", "band_gap_with_spin_orbit_eV": 3.25}, "ground_state": {"method": "r²SCAN", "program": "dft", "energy_above_hull_meV_per_atom": 0, "band_gap_eV": 2.47, "magnetic_order": "none"}, "notes_on_the_results": {"notes": ["Spin–orbit coupling doesn't change the gap in r²SCAN on this structure, and so is taken not to change HSE06's.", "The remaining notes are on the crystal's structure and ground state.", "An estimate puts this formula's other structure higher. It rests on a stored DFT result in the DFT code's r²SCAN+rVV10, shifted by a fit to the scale of the DFT code's r²SCAN. Only the shift depends on a structure that a learned potential relaxed."]}, "run_times": {"this_property": ["HSE06 single point with band energies (24 atoms, 48 k-points, bands at 3 k-points): 6.5 min on 16 vCPUs (Intel Xeon).", "r²SCAN+SOC single point with band energies (24 atoms, 48 k-points, with a search for the band edges): 12 min on 16 vCPUs (AMD EPYC).", "Together these used 4.9 vCPU-hours.", "Of these, the runs added for a study of the band edges with spin–orbit coupling used 3.1 vCPU-hours."]}}